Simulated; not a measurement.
{"formula": "NaB3S5", "space_group": "P1", "property": "relaxed structure and formation energy", "method": {"name": "r²SCAN", "program": "dft", "known_error": "On compounds other than oxides and halides in our tests, it missed measured formation enthalpies by 0.06 eV per atom and volumes by 1.6% on average. Its competing phases and elements may have used any of our builds. Put on one zero, their energies agreed within 0.13 meV per atom in nine of ten, but about one magnetic run in fifty ended in another state."}, "notes": ["The hull is built from a list of measured and predicted phases of these elements, in the same method. Most of those were relaxed by a learned potential and then loosely by DFT, which in a few left the potential's cell as it was.", "A label such as B1 counts that element's sites, in the structure's order.", "The formation energy is relative to bcc Na, α-rhombohedral B and orthorhombic S₈.", "Our list of phases has no other structure of this formula, so none was compared.", "The gap in r²SCAN is typically 20 to 30% too narrow, by our tests."], "caution": "Some of these results are doubtful; see the notes after them.", "structure": {"cell": {"a": 5.435, "b": 6.063, "c": 5.976, "alpha": 89.12, "beta": 72.35, "gamma": 68.83}, "sites": [["Na", "1a", 0, 0, 0], ["B", "1a", 0.2409, 0.5399, 0.3849], ["B", "1a", 0.5707, 0.2079, 0.6331], ["B", "1a", 0.6257, 0.6834, 0.5692], ["S", "1a", 0.2869, 0.788, 0.4906], ["S", "1a", 0.4651, 0.2295, 0.3689], ["S", "1a", 0.5914, -0.0594, 0.7852], ["S", "1a", 0.6436, 0.4273, 0.7707], ["S", "1a", 0.9387, 0.5982, 0.279]], "relaxed_in": "r²SCAN", "before_relaxation": {"source": "a calculated one from the Open Quantum Materials Database", "space_group": "P1", "cell": {"a": 5.445, "b": 6.077, "c": 6.395, "alpha": 89.23, "beta": 69.26, "gamma": 69.12}, "sites": [["Na", "1a", 0, 0, 0], ["B", "1a", 0.2678, 0.6124, 0.4108], ["B", "1a", 0.5774, 0.2898, 0.6482], ["B", "1a", 0.6344, 0.7619, 0.5893], ["S", "1a", 0.3055, 0.8647, 0.5094], ["S", "1a", 0.4995, 0.3035, 0.3917], ["S", "1a", 0.5854, 0.0257, 0.7931], ["S", "1a", 0.6252, 0.517, 0.7876], ["S", "1a", 0.9707, 0.6603, 0.3151]]}}, "values": {"formation_energy_eV_per_atom": -0.676, "energy_above_hull_meV_per_atom": 28, "cohesive_energy_eV_per_atom": 4.5, "band_gap_eV": 2.83, "gap_is_direct": false, "least_direct_gap_eV": 2.86, "density_g_per_cm3": 2.06, "volume_Å3_per_atom": 19.33, "magnetic_order": "none", "dimensions_of_bonding": 3, "is_polar": true, "nearest_neighbours_Å": {"B–S": 1.77, "Na–S": 2.92}, "neighbours": {"Na": "6 S at 2.92 to 3.20 Å [2 more S at 3.73 to 3.83 Å]", "B1 and B2": "3 S at 1.77 to 1.85 Å", "B3": "4 S (1 at 1.92, 2 at 1.94 and 1 at 1.96 Å)", "S1, S2, S4 and S5": "2 B at 1.77 to 1.94 Å (103 to 110° apart) and 1 Na at 2.92 to 3.20 Å", "S3": "2 B at 1.83 and 1.96 Å (110° apart) and 2 Na at 2.96 and 3.00 Å"}, "shortest_distances_of_other_pairs_Å": {"Na–B": 3.46}, "lowest_mixture_of_other_formulas": [{"formula": "Na3B5S9", "space_group": "I4_1/acd", "share_of_atoms": 0.63, "formation_energy_eV_per_atom": -0.824, "structure_is_from": "the Materials Project"}, {"formula": "B2S3", "space_group": "Cm", "share_of_atoms": 0.37, "formation_energy_eV_per_atom": -0.5, "structure_is_from": "our own calculations"}], "energy_above_that_mixture_meV_per_atom": 28}, "notes_on_the_results": {"notes": ["DFT reaches this structure both by itself and after a learned potential has taken the relaxation's first steps. No distortion of lower symmetry was looked for, except any that an order of spins or orbitals brings, so the crystal may be unstable against one.", "The crystal's relaxation moved far from the starting structure.", "Through its 6 S, Na shares edges with 2 B, and corners with 2 Na (Na–S–Na 131°) and 8 B. Through its 3 S, B1 shares corners with 3 Na and 3 B (B–S–B 103 to 110°). Through its 3 S, B2 shares an edge with 1 Na, and corners with 2 Na and 3 B (B–S–B 105 to 110°). Through its 4 S, B3 shares an edge with 1 Na, and corners with 3 Na and 4 B (B–S–B 103 to 110°).", "No moments survive from a start with parallel spins.", "The band gap is indirect, from a point near k = (0.48, 0.43, 0.26) to the zone-boundary point k = (0.5, 0.5, 0.5). At their nearest, the two edges' k-points lie 0.28 Å⁻¹ apart. The least direct gap lies at the zone-boundary point k = (0.5, 0.5, 0.5). Here k is in the reciprocal axes of the conventional cell."]}, "run_times": {"relaxation_and_ground_state": ["The learned potential PET-MAD, first guess at the structure, which DFT may not use (9 atoms): 15 s on 4 vCPUs (AMD EPYC).", "r²SCAN single point, 2 runs (9 atoms, 60 k-points, spin-polarised): 11 to 12 s each on 4 vCPUs (AMD EPYC).", "r²SCAN single point (9 atoms, 245 k-points): 6 s on 16 vCPUs (AMD EPYC).", "r²SCAN relaxation (9 atoms, 60 k-points, 6 steps): 10 s on 16 vCPUs (AMD EPYC).", "r²SCAN relaxation, 2 runs (9 atoms, 36 k-points): 8 s (2 steps) and 12 s (6 steps) on 4 vCPUs (AMD EPYC).", "r²SCAN single point with band energies (9 atoms, 60 k-points, bands at 213 k-points): 8 s on 16 vCPUs (AMD EPYC).", "r²SCAN single point with band energies, 2 runs (9 atoms, 60 k-points): 10 s (bands at 38 k-points) and 10 s (bands at 30 k-points) on 4 vCPUs (AMD EPYC).", "Together these used 12 vCPU-minutes."]}}